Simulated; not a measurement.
{"material": "amorphous Ni₅₆Ir₂₈P₁₆", "nominal_atomic_percent": {"Ir": 28.0, "Ni": 56.0, "P": 16.0}, "how_its_cells_were_made": "The learned potential PET-MAD-S 1.6 cooled 6 melts of about 100 atoms (starting temperature 1800 to 2000 K) at 20 to 22 K/ps, with its pressure corrected to DFT's, to 45% of their starting temperature, and then to 300 K in a few ps. VASP, in r²SCAN at one k-point, without spin, then relaxed each glass's atoms and volume at 0 K. So fast a quench leaves more disorder than a real glass has, and the composition may really crystallise or unmix.", "cell": "Number 3 of 6. One cell's values scatter about the glass's.", "atoms_in_the_cell": {"Ir": 28, "Ni": 56, "P": 16}, "structure": {"method": "A learned potential's quench, relaxed in r²SCAN by VASP.", "cubic_cell_side_angstrom": 10.657, "positions_angstrom": {"Ir": [[0.58, 6.73, 3.13], [2.61, 2.22, 8.74], [7.76, 9.09, 9.56], [4.61, 3.78, 9.92], [2.1, 10.44, 1.17], [6.19, 9.57, 3.07], [7.12, 0.34, 7.7], [2.39, 5.93, 6.82], [0.72, 0.56, 5.08], [8.92, 6.72, 4.32], [6.24, 5.14, 8.26], [7.26, 3.68, 10.17], [0.55, 8.2, 1.0], [1.44, 8.21, 7.63], [4.82, 8.55, 5.08], [9.38, 5.19, 9.13], [5.56, 4.8, 3.05], [8.25, 0.53, 3.82], [4.79, 0.29, 0.89], [0.39, 4.21, 7.28], [8.26, 4.29, 6.84], [2.31, 2.52, 6.04], [10.38, 8.68, 5.33], [3.84, 6.0, 4.7], [8.28, 2.21, 1.63], [7.65, 8.87, 5.07], [4.87, 2.34, 5.69], [6.26, 8.36, 0.86]], "Ni": [[5.17, 5.95, 0.6], [2.89, 2.31, 1.71], [9.0, 0.31, 6.16], [6.04, 0.21, 5.37], [1.92, 4.62, 2.48], [6.05, 2.6, 8.04], [1.28, 2.6, 3.69], [5.82, 7.39, 9.22], [6.42, 6.78, 4.3], [2.1, 4.09, 0.05], [2.08, 0.19, 7.33], [3.41, 0.27, 5.25], [8.05, 10.16, 1.32], [8.6, 2.42, 8.42], [5.58, 2.83, 1.4], [7.34, 6.71, 6.51], [7.4, 2.17, 5.99], [3.63, 9.49, 2.99], [6.1, 8.82, 7.21], [9.4, 8.95, 3.07], [4.81, 6.73, 6.93], [8.74, 8.73, 7.29], [10.5, 0.41, 2.44], [9.85, 2.71, 5.47], [7.92, 4.69, 1.92], [2.19, 7.98, 5.19], [1.21, 9.27, 3.34], [3.63, 6.15, 9.33], [5.91, 4.63, 5.69], [3.84, 8.41, 8.54], [4.76, 7.38, 2.6], [0.32, 2.93, 1.43], [2.67, 6.46, 1.07], [3.81, 8.56, 0.41], [6.48, 2.6, 3.78], [4.54, 0.53, 7.49], [0.14, 5.55, 0.88], [4.14, 4.1, 7.27], [7.54, 6.27, 10.55], [1.43, 4.8, 4.85], [9.0, 6.96, 1.78], [7.13, 1.1, 10.09], [0.87, 9.91, 9.55], [10.01, 7.75, 9.35], [3.2, 10.51, 9.56], [9.99, 6.61, 7.01], [7.88, 4.4, 4.37], [1.09, 6.04, 9.25], [9.39, 0.14, 8.65], [0.21, 1.68, 7.46], [10.1, 4.44, 3.25], [9.99, 1.02, 0.12], [0.1, 3.01, 9.55], [4.5, 1.24, 3.37], [5.49, 9.9, 9.39], [3.55, 3.56, 4.03]], "P": [[3.38, 9.23, 6.66], [3.86, 4.38, 1.49], [9.68, 9.56, 0.05], [0.08, 10.03, 7.18], [9.8, 2.23, 3.38], [2.3, 0.68, 3.3], [2.72, 7.41, 3.14], [2.09, 7.89, 9.9], [4.82, 1.46, 9.55], [6.46, 1.01, 2.28], [9.38, 4.0, 0.42], [9.93, 5.0, 5.39], [6.89, 6.56, 2.14], [1.49, 1.65, 10.65], [8.04, 6.99, 8.51], [2.41, 4.46, 8.57]]}}, "density": {"method": "The volume that VASP's r²SCAN gave after the learned potential's quench.", "known_error": "Against 31 measured amorphous metals it was 3% high on average, and its root-mean-square error in a change was 9%.", "g_per_cm3": 12.6}, "resistivity": {"method": "Calculated by the Kubo–Greenwood formula, in r²SCAN without spin, by our plane-wave PAW DFT code, at 500 eV on a shifted 3×3×3 mesh. The formula's delta function is broadened to a half-width of 0.1 eV at 1/e of its height. The conductivity is averaged over the axes. The structure is VASP's relaxed one, with no thermal motion, so the temperature enters only by the Fermi function. Spin–orbit coupling, localisation beyond the cell, and a real sample's impurities, voids and surfaces are left out.", "known_error": "It narrowly missed our bar on 93 measured amorphous metals with under 40% of Mn, Fe and Co. It was about 10% low on average, and the root-mean-square error of the logarithm was 26% (32% among films), against 53% for one constant. By a split made afterwards, the 71 that are based on transition metals give 21% against 28%, with 83% of clearly different pairs in the right order, where our bar is 85%. All ten that measure over 300 µΩ cm came out at 0.4 to 0.7 of that. Only one of the 93 held nitrogen, and none was a boride or phosphide of an early transition metal.", "cautions": ["Some of these results are doubtful; see the notes after them."], "at_300_k_microohm_cm": 110.0, "at_other_broadenings_microohm_cm": {"0.05 eV": 110.0, "0.2 eV": 113.0, "0.4 eV": 116.0}, "notes_on_the_results": {"cautions": ["In this cell, the program found no broadening at which the conductivity is level at 300 K.", "Among the checked alloys that were calculated at 100 to 200 µΩ cm, one constant did as well as this method (22%), so a small difference from another such alloy may not be real."]}}, "density_of_states": {"method": "Our sums over the same levels, in r²SCAN without spin, by our plane-wave PAW DFT code, each broadened by exp(−x²/s²) with s = 0.15 eV, and counting both spins.", "known_error": "It wasn't checked against measurements. A measured Sommerfeld coefficient is larger than the bare one, by the electrons' coupling to vibrations and spins.", "at_the_fermi_level_per_ev_and_atom": 1.1}, "run_times": ["r²SCAN ground state and Kubo–Greenwood sums in our DFT code (100 atoms): 227 s on 16 vCPUs (AMD EPYC)."]}